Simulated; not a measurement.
{"formula": "Y2Sc3Sb2", "space_group": "C2/m", "property": "orbital make-up of the electronic states", "method": {"name": "r²SCAN+rVV10, with Löwdin's projections of the states", "program": "our DFT code", "known_error": "In our tests on 61 crystals, our DFT code and VASP agreed within 0.05 eV on a centre and 1 point on a share nine times in ten, but another choice of orbitals often changes a share by 10 to 60% of itself, and typically moves a centre by 0.1 eV, or by 0.3 for an early metal's d and 0.7 for a metal's p."}, "notes": ["Our DFT code projects the states on free atoms' orbitals, made orthogonal by Löwdin's method, and our own script averages over energy, so counts and shares are approximate.", "A shell's centre is the mean energy of the middle 80% of its filled states, over all its element's atoms, and its marks are the means around their 10% and 90% points. Its count includes its share of the bonds, so a formally empty shell has one too.", "Energies are from the Fermi level, and states are counted down to −17 eV. A shell may have gaps between its marks, so its centre is a mean and needn't be a level. Weight in a distant band can pull a mark far out, and the centre too.", "Densities of states are of both spins, and are converged to about 5%, except beside narrow peaks and in dips. Those at the Fermi level are averaged over about 0.1 eV, so beside a steep edge they take in its tail.", "The rest of the states lies in shells that aren't named, such as most elements' outer s, or in no orbital, as between the atoms. Most metals' empty p shells aren't projected on, so their neighbours' counts and shares take in part of that weight.", "The d shells of Y and Sc are wide enough to take in part of the neighbours' states, so their weight in the filled states and at the Fermi level can be too high.", "These states are calculated without spin–orbit coupling, which would split Sb 5p.", "The remaining notes are on the crystal's structure and ground state.", "r²SCAN+rVV10 can give a metal moments that are too large, or that the real one lacks, and can choose the wrong order."], "caution": "The crystal's structure or ground state is in some doubt; see the notes after the results.", "structure": {"cell": {"a": 11.521, "b": 4.155, "c": 8.197, "beta": 111.92}, "sites": [["Y", "4i", 0.3668, 0, 0.2147], ["Sc", "2a", 0, 0, 0], ["Sc", "4i", 0.123, 0, 0.4432], ["Sb", "4i", 0.3372, 0, 0.7928]], "relaxed_in": "r²SCAN+rVV10", "starting_structure": "a calculated one from the Alexandria database"}, "values": {"filled_shells": {"Y 4d": {"electrons_per_atom": 2.2, "centre_eV": -1.48, "lower_mark_eV": -5.3, "upper_mark_eV": -0.2}, "Sc 3d": {"electrons_per_atom": 1.8, "centre_eV": -1.38, "lower_mark_eV": -4.6, "upper_mark_eV": -0.2}, "Sb 5s": {"electrons_per_atom": 1.5, "centre_eV": -10.1, "lower_mark_eV": -10.6, "upper_mark_eV": -8.6}, "Sb 5p": {"electrons_per_atom": 3.9, "centre_eV": -3.39, "lower_mark_eV": -4.7, "upper_mark_eV": -2.0}}, "states_at_the_fermi_level_per_eV_per_atom": 0.58, "mean_states_per_eV_per_atom_in_ranges_from_the_fermi_level": {"−1.5 to 0 eV": 0.84, "−0.3 to 0 eV": 0.77, "0 to 0.3 eV": 0.97, "0 to 1.5 eV": 1.0}, "shares_at_the_fermi_level_percent": {"Sc 3d": 55, "Y 4d": 31, "Sb 5p": 3, "the rest": 10}, "states_at_the_fermi_level_per_eV_per_atom_of_its_element": {"Y 4d": 0.64, "Sc 3d": 0.74, "Sb 5s": 0.01, "Sb 5p": 0.054}}, "ground_state": {"method": "r²SCAN+rVV10", "program": "our DFT code", "energy_above_hull_meV_per_atom": 102, "magnetic_order": "antiferromagnetic", "kind_of_order_is_decided_in_this_method": false}, "notes_on_the_results": {"notes": ["Within 1.5 eV of the Fermi level the density of states, per eV and atom and averaged over about 0.1 eV, is highest (1.34) at +0.30 eV. Within 1.5 eV of the Fermi level it is lowest (0.25) at the lower end of that range.", "The remaining notes are on the crystal's structure and ground state.", "The magnetic order is undecided, since the lowest states are too close to rank with confidence."]}, "run_times": {"this_property": ["Our DFT code, r²SCAN+rVV10 single point with density of states, 2 runs (14 atoms, 324 k-points, 1,536-point k-mesh for the density of states, spin-polarised): 9.7 to 12 min each on 16 vCPUs (Intel Xeon)."]}}